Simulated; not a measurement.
{"material": "amorphous Ga₂₃Sb₇Te₇₀", "nominal_atomic_percent": {"Ga": 23.0, "Sb": 7.0, "Te": 70.0}, "how_its_cells_were_made": "A learned potential (a NEP) cooled 6 melts of about 100 atoms (starting temperature 1200 K) at 0.7 K/ps, under 0.3 GPa, and another, PET-MAD, annealed them. VASP, in r²SCAN+rVV10 without spin, then relaxed each glass's atoms and volume at 0 K. The melts were cooled under a load, which was chosen to bring six trial glasses near their measured densities. So fast a quench leaves more disorder than a real glass has, and the composition may really crystallise or unmix.", "cell": "Number 6 of 6. One cell's values scatter about the glass's.", "atoms_in_the_cell": {"Ga": 23, "Sb": 7, "Te": 70}, "structure": {"method": "A learned potential's quench, last relaxed in r²SCAN+rVV10 by our DFT code.", "cubic_cell_side_angstrom": 15.058, "positions_angstrom": {"Ga": [[12.08, 2.34, 9.36], [1.26, 9.55, 12.9], [5.33, 8.35, 13.43], [1.01, 14.55, 3.03], [8.9, 0.03, 15.05], [2.35, 10.17, 5.53], [5.23, 4.5, 13.03], [6.75, 5.21, 5.51], [10.97, 5.13, 5.53], [7.1, 3.49, 0.85], [10.43, 5.81, 10.73], [4.89, 13.38, 4.85], [7.15, 1.29, 11.97], [1.43, 9.93, 9.22], [8.61, 9.42, 11.57], [12.71, 13.96, 8.24], [13.42, 7.11, 5.05], [4.59, 0.49, 1.57], [5.97, 14.98, 8.33], [14.99, 6.89, 0.04], [12.47, 0.44, 2.12], [12.43, 12.79, 4.85], [4.52, 2.72, 9.41]], "Sb": [[14.24, 4.48, 12.49], [5.83, 10.96, 8.0], [3.39, 8.31, 2.44], [13.82, 2.53, 5.38], [12.4, 0.72, 13.38], [11.65, 7.84, 13.71], [8.48, 13.16, 3.32]], "Te": [[5.77, 11.87, 2.77], [6.55, 10.52, 12.68], [10.64, 0.45, 8.35], [2.85, 4.23, 4.07], [14.23, 9.35, 14.5], [9.74, 12.76, 0.8], [12.46, 9.95, 10.53], [4.02, 9.46, 9.49], [7.71, 3.56, 13.3], [11.91, 11.75, 7.19], [12.73, 7.16, 10.63], [1.04, 12.58, 10.0], [6.97, 14.55, 5.92], [11.19, 15.02, 4.33], [14.64, 1.56, 9.75], [3.0, 2.3, 0.58], [3.59, 2.68, 11.94], [4.96, 6.6, 11.59], [1.17, 7.94, 10.9], [8.6, 9.58, 8.92], [10.76, 10.67, 12.58], [14.86, 1.99, 13.72], [6.77, 7.3, 0.33], [14.06, 8.78, 3.18], [12.89, 4.8, 3.75], [3.47, 0.61, 8.34], [7.11, 2.11, 9.44], [1.21, 3.83, 6.3], [13.44, 13.21, 10.71], [0.12, 9.74, 6.93], [8.39, 9.56, 0.39], [7.18, 1.09, 1.85], [8.97, 14.63, 12.51], [3.26, 9.42, 14.68], [14.72, 1.78, 2.75], [8.95, 6.94, 12.55], [14.92, 15.01, 7.15], [11.21, 3.33, 11.64], [0.7, 4.06, 9.79], [13.29, 13.63, 0.37], [10.9, 1.88, 0.49], [4.76, 13.2, 0.48], [0.03, 12.98, 4.89], [12.77, 5.44, 14.97], [11.04, 7.67, 5.92], [3.38, 0.26, 3.95], [6.56, 12.99, 9.98], [9.2, 12.3, 8.82], [1.59, 5.62, 13.59], [2.22, 10.77, 3.01], [3.52, 7.81, 5.57], [9.38, 5.08, 8.46], [6.48, 6.13, 7.98], [11.84, 10.93, 3.14], [10.59, 8.15, 1.31], [9.37, 10.69, 4.36], [8.93, 3.58, 4.81], [12.21, 4.54, 7.87], [1.08, 13.73, 0.56], [5.24, 3.17, 4.87], [4.83, 0.3, 12.6], [0.92, 6.79, 2.49], [5.98, 9.19, 5.28], [4.64, 4.57, 0.65], [3.47, 12.25, 6.77], [3.94, 5.05, 8.39], [8.89, 4.86, 2.29], [0.45, 6.87, 6.71], [2.07, 12.0, 12.47], [7.24, 7.14, 3.81]]}}, "density": {"method": "The volume that VASP's r²SCAN+rVV10 gave after the learned potential's quench.", "known_error": "It was about 4% under the measured density in 32 chalcogenide glasses and films.", "g_per_cm3": 5.54}, "thermal_conductivity": {"method": "Calculated by the harmonic theory of Allen and Feldman, in r²SCAN+rVV10 without spin, by our plane-wave PAW DFT code. That relaxed the cell's atoms again at its volume, to 0.003 eV/Å, and found its force constants by perturbation theory, at 420 eV and Γ. They were interpolated to 4×4×4 wavevectors. The long-ranged forces of the Born charges are left out in this cell, where the filled and empty levels at that k-point, which may be a defect's, lie within 0.5 eV, and the levels there are smeared by 0.05 eV. A mode's diffusivity sums its couplings to the others by the heat flux, and we gave that sum's delta function a Gaussian's standard deviation of 0.29 meV, which is four spacings of the lower half of the modes. The modes have Bose–Einstein statistics, and the structure is frozen at every temperature. Anharmonicity, the long free paths of sound waves, any electrons' heat and a film's interfaces are left out.", "known_error": "It usually reads low, and it failed its check on changes. For about 35 chalcogenide glasses and films at room temperature, it gave a median of about 0.75 of the measured value, and 0.6 to 1.15 for eight in ten. Most bulk selenides read about 0.7, as did Ge₂Sb₂Te₅, the best-measured film, while one laboratory's films and two Te-rich glasses mostly read high. It followed the changes among bulk Ge–Ga–Se glasses, but among like tellurides it did worse than assuming none. Other temperatures are unchecked, and many such glasses soften or crystallise below 600 K.", "at_300_k_w_per_m_k": 0.137, "along_x_y_and_z_at_300_k_w_per_m_k": [0.136, 0.134, 0.141], "by_temperature_w_per_m_k": {"100 K": 0.129, "150 K": 0.134, "200 K": 0.135, "250 K": 0.136, "300 K": 0.137, "400 K": 0.137, "500 K": 0.137, "600 K": 0.138}}, "run_times": ["r²SCAN+rVV10 relaxation, perturbation theory and Allen–Feldman sums in our DFT code (100 atoms): 3,879 s on 16 vCPUs (AMD EPYC)."]}